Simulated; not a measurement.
{"material": "amorphous SiO₂/largely crystalline HfO₂ with an oxide layer of 50% Ga and 50% Zr", "family": "dipole layers between amorphous silica and largely crystalline hafnia", "design": {"dopant": "Zr", "codopant": "Ga", "share": 50}, "added_cations_1e14_per_cm2": {"Ga": 3.63, "Zr": 3.63}, "method": "Learned potentials made this structure. NEP89 quenched the two films, and PET-MAD relaxed them, and then, with every mass set to 25 u, melted the middle of the stack at 5000 K, held it at 3200 K for 4.5 ps, cooled it to 1400 K in 9 ps and then to 100 K, and relaxed it. r²SCAN at 500 eV (PAW, Γ point, dipole correction) then relaxed it for up to 12 steps, towards 0.12 eV/Å. Atoms tagged 0 stayed where the potentials put them, and those tagged 2 moved as one body. The undoped stacks' and crystalline oxides' values were calculated beforehand in the DFT code, with the same PAW files. A threshold shift is the vacuum step of a blank, which is the same stack with a layer of HfO₂, less this stack's.", "check_against_measurements": "This method missed its check: for six elements, differences between mean shifts were 0.32 V off, where 0.25 was allowed and predicting no change gives 0.44. That supports a large change's direction, and not its size. The other quantities are unchecked. No measured shift was compared for Ga. No measured shift was compared for Zr.", "limits": "There is no silicon channel, gate metal or fixed charge, and the layer was put at the interface by hand. The potentials have no explicit long-range electrostatics. PET-MAD's energies favour large dipoles more than r²SCAN's do, so it probably exaggerates differences between layers. The slab's free faces can set its gap. The melt's height is fixed by an assumed volume for each oxide, which the added thickness mostly repeats.", "note": "This is one small glass. Its step scatters from glass to glass by 0.6 to 1.2 V, depending on the layer, so only the mean of many is a prediction. A state's shares are as the DFT code divides it among the atoms, and another division would give other shares.", "zero_of_the_shifts": "The blank only adds HfO₂ to HfO₂, which should shift nothing, yet its vacuum step lies 0.26 ± 0.05 V from that of the stack with no layer, for an unknown cause. So the zero of these shifts is unsure by about that much, and those from the blank were mostly more negative than the measured ones.", "threshold_shift_of_all_cells_V": {"mean": 0.006, "standard_error": 0.062, "cells": 125, "mean_from_the_stack_with_no_layer": 0.278}, "left_out_of_the_mean_because": "the gap was under 0.2 eV", "r2SCAN": {"vacuum_step_hafnia_less_silica_eV": -4.178, "slab_gap_eV": 0.031, "highest_filled_state_shares": {"O": 0.95, "Si": 0.05, "Hf": 0.0, "Zr": 0.0, "Ga": 0.0}, "lowest_empty_state_shares": {"O": 0.42, "Si": 0.0, "Hf": 0.54, "Zr": 0.02, "Ga": 0.02}, "threshold_shift_V": 3.431, "largest_force_left_eV_per_angstrom": 0.113, "dopants": {"Ga": {"effective_coordination_number": 4.05, "oxygen_bond_angstrom": 1.875, "share_of_its_oxygens_on_Si": 0.5, "share_of_its_oxygens_on_Hf": 0.43}, "Zr": {"effective_coordination_number": 5.33, "oxygen_bond_angstrom": 2.084, "share_of_its_oxygens_on_Si": 0.17, "share_of_its_oxygens_on_Hf": 0.61}}, "Si_O_Si_bridges": 41, "oxygens_on_one_Si": 14, "O_O_bonds": 0}, "structure_from_the_learned_potentials": {"cell_angstrom": [10.5, 10.5, 29.0], "elements": "O Si Si O Si Si O O O O O O O O Si Si O Si O O Si O Si O O O O O O O O O Si Si Si Si O Si O O O O O O O O O Si Si Si O O Si O Si Si Si O O Si O Si O O O O O O O O Si O O O O Hf O Hf Hf O O Hf O O Hf O O O O O O O O O Hf O O O O Hf Hf O Hf Hf Hf O O Hf O Hf O O Hf Hf Hf O Hf O Hf Hf O Hf O O O O O O O O O O O O Hf O O Hf O O Hf Hf O O Zr O O O Ga O Ga O Zr O O O O Zr O O O O Zr Ga Ga O", "tags": "0011110101001001111010101000011110000011100111111000010001011110000010012121122121112112222211121212122112222122222112121111111221211112222112121111111111111111111111", "positions_angstrom": [[3.792, 8.636, 7.753], [7.759, 6.128, 6.02], [10.356, 9.66, 12.01], [7.943, 1.868, 13.658], [0.473, 8.337, 9.17], [1.646, 6.414, 11.105], [2.529, 9.743, 5.824], [4.133, 4.896, 9.9], [0.84, 8.974, 7.627], [9.695, 7.341, 9.062], [9.82, 1.981, 8.155], [0.315, 0.647, 6.135], [1.706, 7.468, 9.857], [5.934, 2.507, 5.729], [5.158, 8.145, 8.494], [7.569, 0.973, 14.94], [8.816, 2.992, 11.5], [3.169, 1.204, 9.134], [3.487, 3.885, 12.153], [5.305, 6.587, 8.111], [1.932, 9.167, 14.291], [7.894, 6.068, 7.631], [3.304, 5.192, 13.118], [7.062, 10.428, 5.683], [6.659, 2.966, 9.877], [6.581, 5.103, 5.571], [7.075, 1.338, 7.881], [5.059, 8.904, 5.446], [7.426, 7.683, 5.611], [5.113, 8.508, 10.065], [2.936, 6.473, 12.152], [6.108, 0.451, 10.278], [7.747, 3.885, 10.672], [0.003, 4.905, 6.158], [1.467, 10.311, 6.908], [2.9, 5.617, 5.953], [6.392, 8.9, 7.751], [5.436, 4.038, 6.037], [1.628, 4.88, 10.547], [6.444, 7.843, 13.623], [9.742, 0.623, 12.124], [0.161, 3.307, 6.005], [8.515, 2.015, 5.832], [6.962, 4.813, 11.787], [3.484, 8.794, 14.456], [1.297, 9.408, 12.79], [2.756, 2.563, 9.917], [9.293, 2.06, 12.704], [6.123, 1.6, 9.126], [7.073, 1.446, 6.263], [10.377, 5.223, 7.757], [4.625, 1.343, 8.461], [3.629, 8.592, 6.117], [8.622, 4.933, 9.804], [6.535, 8.962, 6.112], [9.963, 1.967, 6.535], [4.356, 5.309, 8.376], [0.942, 7.959, 14.936], [9.2, 5.596, 5.437], [2.981, 3.984, 10.605], [3.39, 0.019, 10.223], [4.859, 9.995, 10.72], [0.029, 9.338, 10.429], [1.372, 5.433, 5.485], [4.016, 4.548, 5.366], [2.956, 5.472, 7.578], [5.168, 4.098, 7.652], [2.117, 0.875, 7.982], [9.309, 8.734, 13.01], [3.246, 7.139, 5.545], [9.157, 5.873, 8.61], [2.666, 1.277, 18.357], [4.21, 7.415, 23.634], [0.58, 3.925, 19.95], [0.713, 10.229, 23.59], [6.047, 10.245, 19.515], [4.177, 9.452, 20.005], [0.712, 3.609, 22.1], [4.213, 8.861, 22.113], [9.634, 1.429, 17.951], [5.965, 5.024, 21.618], [2.574, 5.256, 19.578], [7.663, 6.408, 19.731], [7.791, 1.025, 19.596], [4.212, 3.608, 22.102], [7.308, 1.755, 16.309], [0.899, 2.352, 16.402], [5.964, 10.274, 21.628], [0.712, 4.974, 23.575], [7.71, 10.228, 23.589], [7.714, 4.976, 23.575], [2.463, 5.023, 21.619], [5.716, 8.816, 18.032], [8.923, 0.002, 15.147], [2.296, 10.071, 19.492], [7.71, 2.171, 23.631], [4.147, 3.344, 16.189], [7.71, 7.415, 23.633], [8.078, 7.9, 16.086], [5.961, 6.271, 23.205], [7.496, 7.739, 18.04], [4.21, 2.169, 23.633], [0.712, 8.862, 22.115], [0.001, 0.462, 16.225], [0.921, 2.516, 18.49], [2.463, 2.494, 21.817], [9.462, 7.748, 21.823], [7.712, 8.862, 22.114], [9.461, 10.274, 21.633], [6.033, 5.186, 19.476], [5.961, 7.748, 21.822], [2.462, 10.275, 21.63], [9.461, 6.269, 23.205], [9.46, 1.027, 23.214], [2.462, 6.27, 23.205], [9.371, 6.812, 17.944], [9.413, 5.322, 19.479], [0.712, 2.171, 23.629], [9.586, 10.401, 19.478], [5.962, 1.023, 23.212], [0.734, 1.044, 19.859], [0.678, 3.781, 14.995], [1.03, 6.339, 18.968], [5.537, 1.314, 18.48], [0.624, 9.032, 20.035], [7.681, 3.847, 19.964], [7.838, 9.058, 19.685], [9.461, 2.496, 21.819], [4.216, 10.227, 23.587], [6.326, 6.208, 17.59], [4.213, 4.974, 23.575], [4.234, 6.434, 19.414], [2.139, 4.879, 14.176], [2.465, 8.589, 18.001], [0.769, 7.444, 17.262], [9.463, 5.023, 21.617], [5.96, 2.495, 21.818], [7.711, 3.61, 22.1], [2.463, 7.749, 21.823], [4.266, 3.827, 19.923], [4.153, 2.713, 18.047], [2.462, 1.025, 23.212], [5.972, 3.825, 17.929], [0.712, 7.415, 23.634], [6.826, 5.842, 13.414], [9.04, 4.151, 17.887], [3.754, 6.502, 16.708], [6.87, 5.044, 15.245], [5.117, 9.163, 13.779], [4.82, 10.015, 12.292], [7.941, 8.755, 14.448], [6.56, 10.192, 14.627], [7.631, 2.483, 18.192], [10.36, 9.436, 17.563], [0.324, 6.614, 11.994], [9.257, 3.896, 15.247], [8.784, 6.323, 14.066], [8.765, 5.526, 16.116], [4.722, 5.493, 13.924], [2.408, 3.913, 18.128], [0.348, 5.753, 16.127], [1.575, 10.433, 15.236], [4.995, 5.108, 16.067], [4.148, 7.746, 18.001], [10.33, 7.2, 13.584], [0.104, 2.594, 13.509]]}, "structure_after_r2SCAN": {"cell_angstrom": [10.5, 10.5, 29.0], "elements": "O Si Si O Si Si O O O O O O O O Si Si O Si O O Si O Si O O O O O O O O O Si Si Si Si O Si O O O O O O O O O Si Si Si O O Si O Si Si Si O O Si O Si O O O O O O O O Si O O O O Hf O Hf Hf O O Hf O O Hf O O O O O O O O O Hf O O O O Hf Hf O Hf Hf Hf O O Hf O Hf O O Hf Hf Hf O Hf O Hf Hf O Hf O O O O O O O O O O O O Hf O O Hf O O Hf Hf O O Zr O O O Ga O Ga O Zr O O O O Zr O O O O Zr Ga Ga O", "tags": "0011110101001001111010101000011110000011100111111000010001011110000010012121122121112112222211121212122112222122222112121111111221211112222112121111111111111111111111", "positions_angstrom": [[3.792, 8.636, 7.753], [7.759, 6.128, 6.02], [10.293, 9.615, 11.94], [7.866, 1.85, 13.514], [0.45, 8.34, 9.124], [1.57, 6.396, 11.022], [2.529, 9.743, 5.824], [4.116, 4.897, 9.902], [0.84, 8.974, 7.627], [9.678, 7.339, 9.071], [9.82, 1.981, 8.155], [0.315, 0.647, 6.135], [1.681, 7.476, 9.82], [5.934, 2.507, 5.729], [5.158, 8.145, 8.494], [7.423, 0.942, 14.757], [8.861, 2.989, 11.421], [3.165, 1.197, 9.11], [3.372, 3.871, 12.115], [5.305, 6.587, 8.111], [1.82, 9.078, 14.244], [7.894, 6.068, 7.631], [3.17, 5.185, 13.042], [7.062, 10.428, 5.683], [6.646, 2.934, 9.872], [6.581, 5.103, 5.571], [7.075, 1.338, 7.881], [5.059, 8.904, 5.446], [7.426, 7.683, 5.611], [5.104, 8.487, 10.075], [2.83, 6.478, 12.103], [6.065, 0.434, 10.291], [7.758, 3.848, 10.605], [0.003, 4.905, 6.158], [1.467, 10.311, 6.908], [2.9, 5.617, 5.953], [6.392, 8.9, 7.751], [5.436, 4.038, 6.037], [1.583, 4.87, 10.464], [6.32, 7.819, 13.475], [9.679, 0.567, 12.09], [0.161, 3.307, 6.005], [8.515, 2.015, 5.832], [6.933, 4.726, 11.746], [3.369, 8.69, 14.434], [1.215, 9.332, 12.744], [2.748, 2.542, 9.905], [9.258, 2.023, 12.612], [6.121, 1.569, 9.117], [7.073, 1.446, 6.263], [10.377, 5.223, 7.757], [4.625, 1.343, 8.461], [3.629, 8.592, 6.117], [8.601, 4.961, 9.812], [6.535, 8.962, 6.112], [9.963, 1.967, 6.535], [4.356, 5.309, 8.376], [0.793, 7.884, 14.871], [9.2, 5.596, 5.437], [2.934, 3.977, 10.542], [3.347, -0.019, 10.164], [4.803, 9.981, 10.694], [0.001, 9.336, 10.377], [1.372, 5.433, 5.485], [4.016, 4.548, 5.366], [2.956, 5.472, 7.578], [5.168, 4.098, 7.652], [2.117, 0.875, 7.982], [9.22, 8.685, 12.92], [3.246, 7.139, 5.545], [9.157, 5.873, 8.61], [2.415, 1.153, 18.232], [3.922, 7.28, 23.446], [0.308, 3.806, 19.785], [0.425, 10.095, 23.401], [5.777, 10.132, 19.322], [3.902, 9.33, 19.829], [0.424, 3.475, 21.911], [3.925, 8.726, 21.924], [9.383, 1.33, 17.804], [5.676, 4.89, 21.429], [2.331, 5.145, 19.39], [7.408, 6.277, 19.548], [7.519, 0.891, 19.415], [3.924, 3.474, 21.913], [7.118, 1.731, 16.118], [0.693, 2.264, 16.298], [5.676, 10.14, 21.439], [0.424, 4.84, 23.386], [7.422, 10.094, 23.4], [7.426, 4.841, 23.386], [2.174, 4.889, 21.43], [5.44, 8.71, 17.852], [8.771, -0.038, 14.998], [2.021, 9.937, 19.313], [7.422, 2.037, 23.442], [3.891, 3.229, 16.001], [7.422, 7.281, 23.445], [7.842, 7.906, 15.959], [5.673, 6.136, 23.016], [7.23, 7.633, 17.851], [3.922, 2.034, 23.444], [0.424, 8.728, 21.926], [-0.163, 0.392, 16.08], [0.67, 2.389, 18.366], [2.175, 2.36, 21.629], [9.174, 7.614, 21.634], [7.424, 8.728, 21.925], [9.173, 10.14, 21.444], [5.778, 5.069, 19.299], [5.673, 7.613, 21.633], [2.173, 10.141, 21.442], [9.173, 6.135, 23.016], [9.172, 0.893, 23.025], [2.174, 6.136, 23.016], [9.125, 6.724, 17.776], [9.172, 5.233, 19.289], [0.424, 2.037, 23.441], [9.316, 10.282, 19.29], [5.673, 0.889, 23.023], [0.46, 0.906, 19.721], [0.591, 3.732, 14.911], [0.769, 6.214, 18.827], [5.304, 1.204, 18.268], [0.349, 8.891, 19.855], [7.384, 3.704, 19.787], [7.562, 8.935, 19.503], [9.173, 2.361, 21.63], [3.928, 10.092, 23.398], [6.037, 6.123, 17.432], [3.925, 4.84, 23.386], [3.987, 6.327, 19.297], [2.022, 4.885, 14.119], [2.232, 8.451, 17.84], [0.537, 7.357, 17.111], [9.175, 4.889, 21.429], [5.672, 2.361, 21.63], [7.423, 3.476, 21.912], [2.174, 7.615, 21.634], [4.0, 3.694, 19.74], [3.89, 2.585, 17.847], [2.174, 0.891, 23.024], [5.691, 3.731, 17.736], [0.424, 7.281, 23.445], [6.678, 5.804, 13.291], [8.767, 4.06, 17.726], [3.46, 6.27, 16.656], [6.702, 4.974, 15.129], [4.971, 9.103, 13.684], [4.649, 10.042, 12.269], [7.803, 8.724, 14.29], [6.421, 10.169, 14.474], [7.363, 2.368, 18.023], [10.158, 9.364, 17.411], [0.231, 6.555, 11.902], [9.147, 3.836, 15.062], [8.63, 6.307, 13.98], [8.585, 5.408, 15.948], [4.589, 5.488, 13.841], [2.15, 3.787, 17.969], [0.183, 5.661, 16.025], [1.454, 10.345, 15.183], [4.782, 4.986, 15.911], [3.909, 7.604, 17.836], [10.2, 7.13, 13.472], [0.067, 2.511, 13.459]]}, "run_times": ["melt and quench of 2 cells with the learned potential PET-MAD, 64 runs (166 atoms): 2,154 to 4,766 s each on 4 vCPUs (AMD EPYC, Intel Xeon).", "r²SCAN relaxation, 128 runs (166 atoms): 99 to 749 s each on 16 vCPUs (AMD EPYC, Intel Xeon).", "HSE06 single point, 4 runs (166 atoms): 464 to 892 s each on 16 vCPUs (AMD EPYC, Intel Xeon)."]}